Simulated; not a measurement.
{"formula": "K2Na2P4O12·2H2O", "space_group": "P-1", "property": "refractive index and optical absorption", "method": {"name": "r²SCAN by independent particles, moved to HSE06's gap, without excitons, local fields, phonons or spin–orbit coupling", "program": "dft", "known_error": "In our tests on 54 crystals with direct gaps over 1.2 eV, it missed the refractive index measured below the gap by 3% on average, while Abbe numbers were about a quarter too high, and absorption near the edge was often only half the measured."}, "notes": ["The onsets share the error of HSE06's gap. In our tests on 19 crystals other than halides to which it gave over 6 eV, HSE06 missed the measured gap, mostly an edge of absorption, by 0.65 eV on average, and was usually too narrow.", "The remaining notes are on the crystal's structure and ground state.", "The gap in r²SCAN is typically 20 to 30% too narrow, by our tests."], "structure": {"cell": {"a": 7.867, "b": 7.886, "c": 11.284, "alpha": 73.34, "beta": 84.43, "gamma": 90.12}, "sites": [["K", "2i", 0.161, 0.237, 0.0622], ["K", "2i", 0.275, 0.3561, 0.4368], ["Na", "2i", 0.167, 0.8527, 0.5785], ["Na", "2i", 0.3765, 0.7903, 0.0765], ["H", "2i", 0.3121, 0.9989, 0.3444], ["H", "2i", 0.4797, 0.0388, 0.3881], ["H", "2i", 0.4548, 0.7791, 0.8416], ["H", "2i", 0.488, 0.4103, 0.1187], ["P", "2i", 0.0085, 0.5266, 0.2091], ["P", "2i", 0.0531, 0.8421, 0.2913], ["P", "2i", 0.2837, 0.0673, 0.7897], ["P", "2i", 0.3547, 0.4482, 0.7126], ["O", "2i", 0.0084, 0.1273, 0.588], ["O", "2i", 0.0327, 0.6311, 0.3116], ["O", "2i", 0.0347, 0.337, 0.2724], ["O", "2i", 0.0776, 0.0782, 0.8121], ["O", "2i", 0.1071, 0.6176, 0.0884], ["O", "2i", 0.1918, 0.4431, 0.8127], ["O", "2i", 0.2259, 0.9086, 0.2292], ["O", "2i", 0.3254, 0.9282, 0.7268], ["O", "2i", 0.3339, 0.2555, 0.6885], ["O", "2i", 0.3357, 0.582, 0.5922], ["O", "2i", 0.3497, 0.0576, 0.9103], ["O", "2i", 0.3574, 0.0317, 0.4126], ["O", "2i", 0.4906, 0.3032, 0.0921], ["O", "2i", 0.4892, 0.5509, 0.223]], "relaxed_in": "r²SCAN", "starting_structure": "a measured one from the Crystallography Open Database"}, "values": {"refractive_index_at_long_wavelengths": 1.5, "electronic_permittivity": 2.25, "refractive_index_at_589_nm": 1.51, "refractive_index_at_589_nm_by_polarisation": {"at 35° from a": 1.5, "at 30° from b": 1.51, "at 12° from c": 1.52}, "birefringence_at_long_wavelengths": 0.014, "birefringence_at_589_nm": 0.014, "abbe_number": 83, "onset_of_direct_absorption_at_1_per_μm_eV": 7.95, "onset_above_band_gap_eV": 0.63, "onset_of_direct_absorption_at_10_per_μm_eV": 9.05, "direct_absorption_at_589_nm_per_μm": 0, "efficiency_of_an_ideal_solar_cell_0.5_μm_thick_by_direct_absorption_percent": 0.0}, "ground_state": {"method": "r²SCAN", "program": "dft", "energy_above_hull_meV_per_atom": 21, "magnetic_order": "none"}, "notes_on_the_results": {"notes": ["Every transition is moved up by 1.15 eV, which makes the least direct gap 7.38 eV, as in HSE06. The band gap in HSE06 is 7.33 eV, and without phonons nothing is absorbed between the two.", "The transition across r²SCAN's least direct gap, at Γ, is weak: its Kane energy 2|p|²/m is 0.04 eV, as a mean over polarisations. That is summed over the 2 transitions within about 0.03 eV of the lowest. The first transition at that point whose mean Kane energy is 1 eV or more lies 0.94 eV higher.", "Direct absorption that is under 1 per μm, but can still matter in a thick piece, begins at the least direct gap of 7.38 eV.", "Some polarisation reaches 1 per μm at 7.84 eV, and at 8.03 eV all of them do, a spread of 0.20 eV. The first polarisation lies at 43° from a and the last at 31° from a, 74° apart.", "Up to 14 eV, the mean ε₂, smoothed by 0.1 eV, has a peak of 3.1 at 11.1 eV."]}, "run_times": {"this_property": ["HSE06 single point with band energies (52 atoms, 12 k-points, bands at 6 k-points): 38 s on 32 vCPUs (AMD EPYC).", "r²SCAN single point with independent-particle optics (52 atoms, 30 k-points, 300 bands, k·p interpolation between the k-points): 66 s on 16 vCPUs (AMD EPYC).", "r²SCAN single point with independent-particle optics (52 atoms, 30 k-points, 1 k-point for the optics, 102 empty bands): 38 s on 16 vCPUs (AMD EPYC).", "Together these used 48 vCPU-minutes."]}}